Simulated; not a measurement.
{"formula": "Sr2TiO4", "space_group": "I4/mmm", "property": "the electronic and static permittivities, Born charges and optical vibrations at Γ", "method": {"name": "the dielectric response, starting from the crystal as relaxed in revPBE+D3", "program": "our DFT code", "run_in": "revPBE+D3", "as_run": ["Our DFT code calculated the response to a field and the vibrations at Γ by perturbation theory in revPBE+D3, for the relaxed crystal."], "by_quantity": ["birefringence: revPBE+D3, of the electrons alone, at long wavelengths; in size", "refractive index: revPBE+D3, of the electrons alone, at long wavelengths"], "in_general": "Perturbation theory gives the electronic permittivity and, except in most magnets, the Born charges. Where it can't take the ground state's functional, another stands in. Harmonic vibrations give the ions' part. Against measurements, r²SCAN's electronic permittivity was typically 5% off (HSE06's 2%), at worst 31% high or 66% low, and the top frequency 3%. Across 120 crystals, r²SCAN's static permittivity was typically 4% off below 20, and 21% above. Our DFT code gives the electrons' response and force constants. A repeat uses VASP. Our own scripts take slopes where runs give only forces or Berry phases, impose symmetry and sum rules, find the modes, and apply Gonze and Lee's formulas."}, "notes": ["Our DFT code calculated the response to a field and the vibrations at Γ by perturbation theory in revPBE+D3, for the relaxed crystal."], "structure": {"cell": {"a": 3.89, "c": 12.576}, "sites": [["Sr", "4e", 0, 0, 0.3541], ["Ti", "2a", 0, 0, 0], ["O", "4c", 0, 0.5, 0], ["O", "4e", 0, 0, 0.159]], "relaxed_in": "revPBE+D3", "starting_structure": "a measured one from the Crystallography Open Database"}, "values": {"electronic_permittivity": 4.95, "static_permittivity": 68.2, "refractive_index": 2.225, "birefringence": 0.067, "lowest_optical_vibration_at_Γ_in_cm⁻¹": 114, "highest_vibration_at_Γ_without_the_longitudinal_shift_in_cm⁻¹": 551, "highest_vibration_at_Γ_with_the_longitudinal_shift_in_cm⁻¹": 721}, "notes_on_the_results": {"notes": ["Electronic permittivity ε∞, with the ions held: 5.05 in the plane of a and b and 4.75 along c, with a mean of 4.95. Well below the gap and above the vibrations, the mean gives a refractive index of 2.225, and the birefringence is 0.067, with the lower index for a field along c.", "Born charges in e, as means over directions: Sr +2.51, Ti +6.40 (principal values +5.12, +7.04 and +7.04), O1 −3.05 (principal values −5.60, −2.02 and −1.53), O2 −2.66 (principal values −3.79, −2.09 and −2.09).", "Static permittivity, with the ions free and the cell held: 92.1 in the plane of a and b and 20.5 along c, with a mean of 68.2. Of the 63.3 that the ions add to the mean, 48.3 comes from the vibration at 128 cm⁻¹ (kinetic energy 79% O and 19% Sr) and 7.69 from that at 178 cm⁻¹ (80% Ti and 18% Sr). The polar vibrations' mean frequency, weighted by what each adds and taken over inverse squares, is 139 cm⁻¹.", "Optical vibrations at Γ, without the longitudinal shift, in cm⁻¹: 114 (×2), 128* (×2), 178* (×2), 203, 213*, 229* (×2), 271 (×2), 298, 331*, 479*, 543* (×2), 551. Those marked * are infrared-active. The lowest one's kinetic energy is 100% Sr, and the highest one's 100% O. With the field that a long polar wave brings, the highest frequency in any direction is 721 cm⁻¹, and that vibration's kinetic energy is 81% O and 17% Ti."]}, "run_times": {"this_calculation": ["Our DFT code, revPBE+D3 DFPT Γ-point phonons, permittivity and Born charges with their ground state (7 atoms, 147 k-points, 256-point k-mesh for the field's response in a reduced basis): 77 s on 4 vCPUs (AMD EPYC)."]}}